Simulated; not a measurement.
{"formula": "LuBi3O6", "space_group": "R-3", "property": "spin–orbit splittings at the band edges", "method": {"name": "r²SCAN with spin–orbit coupling", "program": "dft", "known_error": "In our tests on 11 semiconductors with no atom heavier than tellurium, r²SCAN's split-off energies were typically 5% under the measured ones (in Carrier and Wei, arXiv:cond-mat/0403409), while its gaps are usually too narrow, and its spin splittings have had only one test against measurement (Sakano et al., arXiv:1205.3005)."}, "notes": ["The bands, and so the gap, were made self-consistent with spin–orbit coupling, with no atom moved.", "The crystal has an inversion, which with time reversal keeps every level twofold, so no band's spins are split.", "r²SCAN puts lutetium's filled 4f level too high, so it may form the valence top here or mix into it, where a real crystal's doesn't.", "Coordinates of k are in the reciprocal axes of the conventional cell.", "The remaining notes are on the crystal's structure and ground state.", "With spin–orbit coupling a gap in r²SCAN is usually too narrow, so it needn't be nearer the real one than the gap without."], "values": {"r²SCAN_gap_without_the_coupling_eV": 2.75, "r²SCAN_gap_with_the_coupling_eV": 2.5, "valence_top_at": "zone-boundary point k = (0.5, 0.5, 0)", "conduction_bottom_at": "zone-boundary point k = (0, 1, 0.5)", "valence_spin_splitting_meV": 0, "valence_spin_splitting_coefficient_α_eV_Å": 0, "conduction_spin_splitting_meV": 0, "conduction_spin_splitting_coefficient_α_eV_Å": 0}, "structure": {"cell": {"a": 10.336, "c": 10.951}, "sites": [["Lu", "3a", 0, 0, 0], ["Lu", "3b", 0, 0, 0.5], ["Bi", "18f", 0.0494, 0.257, 0.2058], ["O", "18f", 0.021, 0.1737, 0.869], ["O", "18f", 0.0526, 0.202, 0.3921]], "relaxed_in": "r²SCAN", "starting_structure": "a calculated one from the Materials Project"}, "ground_state": {"method": "r²SCAN", "program": "dft", "energy_above_hull_meV_per_atom": 67, "magnetic_order": "none"}, "notes_on_the_results": {"notes": ["Without the coupling, neither edge is a threefold level that lies clear of the other bands, so no split-off energy is given.", "The remaining notes are on the crystal's structure and ground state.", "Without spin–orbit coupling, a wide gap in r²SCAN of an oxide of Bi is typically within about 10% of the measured edge of absorption."]}, "run_times": {"this_property": ["r²SCAN+SOC single point with band energies (20 atoms, 54 k-points, with a search for the band edges over many further k-points): 22 s on 16 vCPUs (AMD EPYC)."]}}